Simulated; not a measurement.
{"formula": "Na2PmYTe4", "space_group": "P2/m", "property": "relaxed structure and formation energy", "method": {"name": "r²SCAN+rVV10", "program": "our DFT code"}, "notes": ["A learned potential took the relaxation's first steps, and DFT finished it. No distortion of lower symmetry was looked for, except any that an order of spins or orbitals brings, so the crystal may be unstable against one.", "The values with spin–orbit coupling rest on a further run, with no atom moved. All the others leave it out. In our tests on six compounds, our DFT code and VASP differed by 0.01 eV per atom on average in the coupling's effect on the formation energy.", "The hull is built from a list of measured and predicted phases of these elements, in the same method. Most of those were relaxed by a learned potential and then loosely by DFT, which in a few left the potential's cell as it was.", "The density takes Pm's mass number as 145.", "A label such as Na1 counts that element's sites, in the structure's order.", "The formation energy is relative to bcc Na, double hcp Pm, hcp Y (ferromagnetic in r²SCAN+rVV10, unlike the real metal; the moments lower that metal by about 40 meV per Y atom) and trigonal Te.", "Our list of phases has no other structure of this formula, so none was compared.", "Pm is calculated as trivalent, with its 4f electrons held in the core, so their moment and levels are left out. Its PAW file is pslibrary's, regenerated with an added f projector that was set by agreement with VASP.", "Holding 4f in the core leaves false steps in formation energy from one lanthanide to the next. The energy above the hull mostly cancels these steps. A frozen 4f shell overstates the lanthanides' contraction. In our r²SCAN tests against measured cells, insulators' volumes were typically 2% too large with Pr or Nd and 1 to 2% too small with Dy to Tm, against 0.5% too large with Y, La or Lu.", "Promethium has no stable isotope, so this crystal is radioactive.", "The gap in r²SCAN+rVV10 is typically 20 to 30% too narrow, by our tests.", "With spin–orbit coupling a gap in r²SCAN+rVV10 is usually too narrow, so it needn't be nearer the real one than the gap without.", "Its values with spin–orbit coupling are our DFT code's without it, plus the changes that VASP finds in r²SCAN, since our DFT code can't add it with our PAW files that hold 4f electrons in the core."], "values": {"formation_energy_eV_per_atom": -1.577, "energy_above_hull_meV_per_atom": 2, "band_gap_eV": 1.41, "gap_is_direct": true, "least_direct_gap_eV": 1.41, "density_g_per_cm3": 5.16, "volume_Å3_per_atom": 31.77, "magnetic_order_without_4f_moments": "none", "formation_energy_with_spin_orbit_eV_per_atom": -1.564, "band_gap_with_spin_orbit_eV": 1.11, "least_direct_gap_with_spin_orbit_eV": 1.11, "dimensions_of_bonding": 3, "is_polar": false, "nearest_neighbours_Å": {"Y–Te": 3.09, "Pm–Te": 3.14, "Na–Te": 3.19}, "neighbours": {"Na1": "6 Te at 3.24 Å [NaTe₆ octahedron, angles 87 to 93°]", "Na2": "6 Te (2 at 3.19 and 4 at 3.20 Å) [NaTe₆ octahedron, angles 86 to 94°]", "Pm": "6 Te at 3.14 Å [PmTe₆ octahedron]", "Y": "6 Te (2 at 3.09 and 4 at 3.10 Å) [YTe₆ octahedron]", "Te1": "1 Y at 3.09 Å, 2 Pm at 3.14 Å and 3 Na (2 at 3.20 and 1 at 3.24 Å)", "Te2": "2 Y at 3.10 Å, 1 Pm at 3.14 Å and 3 Na (1 at 3.19 and 2 at 3.24 Å)"}, "lowest_mixture_of_other_formulas": [{"formula": "NaPmTe2", "space_group": "R-3m", "share_of_atoms": 0.5, "formation_energy_eV_per_atom": -1.58, "structure_is_by_analogy": true}, {"formula": "NaYTe2", "space_group": "R-3m", "share_of_atoms": 0.5, "formation_energy_eV_per_atom": -1.577, "structure_is_by_analogy": true}], "energy_above_that_mixture_meV_per_atom": 2}, "structure": {"cell": {"a": 7.694, "b": 4.445, "c": 7.863, "beta": 109.04}, "sites": [["Na", "1a", 0, 0, 0], ["Na", "1e", 0.5, 0.5, 0], ["Pm", "1f", 0, 0.5, 0.5], ["Y", "1g", 0.5, 0, 0.5], ["Te", "2m", 0.2516, 0, 0.7402], ["Te", "2n", 0.2592, 0.5, 0.2628]], "relaxed_in": "r²SCAN+rVV10", "before_relaxation": {"source": "a calculated one from the Alexandria database", "space_group": "P2/m", "cell": {"a": 7.75, "b": 4.475, "c": 8.006, "beta": 108.86}, "sites": [["Na", "1a", 0, 0, 0], ["Na", "1e", 0.5, 0.5, 0], ["Pm", "1f", 0, 0.5, 0.5], ["Y", "1g", 0.5, 0, 0.5], ["Te", "2m", 0.2506, 0, 0.7363], ["Te", "2n", 0.2603, 0.5, 0.2663]]}}, "notes_on_the_results": {"notes": ["Through its 6 Te, Na1 shares edges with 6 Na, 4 Pm and 2 Y, and corners with 6 Y. Through its 6 Te, Na2 shares edges with 6 Na, 2 Pm and 4 Y, and corners with 6 Pm. Through its 6 Te, Pm shares edges with 6 Na, 2 Pm and 4 Y, and corners with 6 Na. Through its 6 Te, Y shares edges with 6 Na, 4 Pm and 2 Y, and corners with 6 Na.", "No moments survive from a start with parallel spins.", "The band gap is direct, at Γ. The conduction bands are as low at the zone-boundary point k = (0.5, 0.5, −0.5), to within 0.01 eV. Here k is in the reciprocal axes of the conventional cell.", "In VASP's r²SCAN, the gap with spin–orbit coupling is 1.14 eV, against 1.44 eV without it. Its band edges weren't searched for again with spin–orbit coupling, so its gap with that may be too wide."], "on_the_method": {"known_error": "On compounds with a large volume per atom in our tests, it missed measured formation enthalpies by 0.06 eV per atom and volumes by 1.7% on average. Its competing phases and elements may have used any of our builds. Put on one zero, their energies agreed within 0.13 meV per atom in nine of ten, but about one magnetic run in fifty ended in another state."}}, "run_times": {"relaxation_and_ground_state": ["The learned potential PET-OMat, first guess at the structure, which DFT may not use (8 atoms): 11 s on 4 vCPUs (AMD EPYC).", "Our DFT code, r²SCAN+rVV10 single point, 2 runs (8 atoms): 13 s (36 k-points, spin-polarised) and 26 s (144 k-points) on 4 vCPUs (Intel Xeon).", "Our DFT code, r²SCAN+rVV10 relaxation (8 atoms, 36 k-points, 5 steps): 19 s on 4 vCPUs (Intel Xeon).", "Our DFT code, r²SCAN+rVV10 single point with band energies (8 atoms, 36 k-points, bands at 94 k-points): 8 s on 16 vCPUs (Intel Xeon).", "Our DFT code, r²SCAN+rVV10 single point with band energies (8 atoms, 36 k-points, bands at 25 k-points): 18 s on 4 vCPUs (Intel Xeon)."]}}